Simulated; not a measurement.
{"formula": "SrCo2Sn8", "space_group": "Cccm", "property": "relaxed structure and formation energy", "method": {"name": "r²SCAN", "program": "dft", "known_error": "On alloys and other crystals with few anions or none in our tests, it missed measured formation enthalpies by 0.05 eV per atom and volumes by 1.5% on average. Its competing phases and elements may have used any of our builds. Put on one zero, their energies agreed within 0.13 meV per atom in nine of ten, but about one magnetic run in fifty ended in another state."}, "notes": ["A learned potential took the relaxation's first steps, and DFT finished it. No distortion of lower symmetry was looked for, except any that an order of spins or orbitals brings, so the crystal may be unstable against one.", "The values with spin–orbit coupling rest on a further run, with no atom moved. All the others leave it out.", "The hull is built from a list of measured and predicted phases of these elements, in the same method. Most of those were relaxed by a learned potential and then loosely by DFT, which in a few left the potential's cell as it was.", "In our tests the cohesive energies of 22 transition metals missed by 0.4 eV per atom on average, and a compound carries its elements' errors in proportion.", "The states at the Fermi level are averaged over about 0.1 eV.", "A label such as Sn1 counts that element's sites, in the structure's order.", "Our list of phases has no other structure of this formula, so none was compared.", "r²SCAN puts the magnetic metals Cr, Fe and Co too low in energy beside many of their compounds, so one that has been made can seem unstable, most of all where that element is among its competing phases. In our tests, the formation energies of CoSb, Co₂P, Zr₂Co, HfCo₂, FeGe, FeSi and Cr₃Si lay about 0.1 to 0.2 eV per atom above measured ones, but those of Pt's alloys with Cr or Fe (CrPt₃, FePt, FePt₃ and Fe₃Pt) lay about as far below. r²SCAN puts grey tin, the reference for Sn, about 0.1 eV per atom too far below white tin, the metal (against the real difference in Mehl et al., arXiv:2010.07168). So a metal's formation energy can be about 0.1 eV too high for each Sn atom, as our fit to measured intermetallics also finds, with a wide scatter. That changes its energy above the hull only where elemental Sn is a competing phase."], "structure": {"cell": {"a": 10.148, "b": 15.12, "c": 13.883}, "sites": [["Sr", "8l", 0.0514, 0.1639, 0], ["Co", "16m", 0.0768, 0.3549, 0.3293], ["Sn", "4a", 0, 0, 0.25], ["Sn", "4b", 0, 0.5, 0.25], ["Sn", "8h", 0, 0.208, 0.25], ["Sn", "8k", 0.25, 0.25, 0.3942], ["Sn", "8l", 0.0126, 0.5958, 0], ["Sn", "16m", 0.1893, 0.3495, 0.1617], ["Sn", "16m", 0.2302, 0.0429, 0.3874]], "relaxed_in": "r²SCAN", "before_relaxation": {"source": "a calculated one from the Materials Cloud three-dimensional crystals database, as copied in the data set Massive Atomic Diversity", "space_group": "Cccm", "cell": {"a": 9.985, "b": 15.037, "c": 13.77}, "sites": [["Sr", "8l", 0.0505, 0.166, 0], ["Co", "16m", 0.0743, 0.354, 0.3294], ["Sn", "4a", 0, 0, 0.25], ["Sn", "4b", 0, 0.5, 0.25], ["Sn", "8h", 0, 0.2056, 0.25], ["Sn", "8k", 0.25, 0.25, 0.3943], ["Sn", "8l", 0.0073, 0.5968, 0], ["Sn", "16m", 0.1948, 0.3496, 0.1633], ["Sn", "16m", 0.2305, 0.0431, 0.3877]]}}, "values": {"formation_energy_eV_per_atom": -0.113, "energy_above_hull_meV_per_atom": 51, "cohesive_energy_eV_per_atom": 3.51, "band_gap_eV": 0.0, "states_at_fermi_level_per_eV_per_atom": 0.45, "unenhanced_sommerfeld_coefficient_mJ_per_K2_per_mol_of_atoms": 1.07, "density_g_per_cm3": 7.2, "volume_Å3_per_atom": 24.21, "magnetic_order": "none", "formation_energy_with_spin_orbit_eV_per_atom": -0.111, "band_gap_with_spin_orbit_eV": 0.0, "states_at_fermi_level_with_spin_orbit_per_eV_per_atom": 0.45, "dimensions_of_bonding": 3, "is_polar": false, "nearest_neighbours_Å": {"Co–Sn": 2.53, "Sn–Sn": 2.91, "Sr–Sn": 3.46}, "neighbours": {"Sr": "13 Sn at 3.46 to 3.94 Å and 2 Co at 3.96 Å [2 more Sn at 4.30 Å]", "Co": "7 Sn at 2.53 to 2.70 Å and 1 Co at 2.70 Å", "Sn1": "6 Sn (4 at 3.09 and 2 at 3.15 Å)", "Sn2": "4 Co at 2.58 Å and 8 Sn (4 at 3.22 and 4 at 3.40 Å)", "Sn3": "2 Co at 2.60 Å (63° apart), 7 Sn at 3.13 to 3.49 Å and 2 Sr at 3.57 Å", "Sn4": "2 Co at 2.53 Å (138° apart), 9 Sn at 2.94 to 3.66 Å and 2 Sr at 3.63 Å", "Sn5": "2 Co at 2.57 Å (135° apart), 5 Sn (1 at 2.91 and 4 at 3.15 Å) and 1 Sr at 3.69 Å [4 more Sn at 3.66 to 3.76 Å]", "Sn6": "2 Co at 2.59 and 2.70 Å (61° apart), 8 Sn at 3.11 to 3.62 Å and 2 Sr at 3.46 and 3.86 Å", "Sn7": "1 Co at 2.62 Å, 7 Sn at 3.09 to 3.62 Å and 2 Sr at 3.74 and 3.94 Å [2 more Sn at 3.88 to 3.92 Å]"}, "lowest_mixture_of_other_formulas": [{"formula": "Sn", "share_of_atoms": 0.545}, {"formula": "SrSn2", "space_group": "P6_3mc", "share_of_atoms": 0.273, "formation_energy_eV_per_atom": -0.604, "structure_is_by_analogy": true}, {"formula": "Co", "share_of_atoms": 0.182}], "energy_above_that_mixture_meV_per_atom": 51}, "notes_on_the_results": {"notes": ["The formation energy is relative to fcc Sr (ferromagnetic in r²SCAN, unlike the real metal; the moments lower that metal by about 8 meV per Sr atom), ferromagnetic fcc Co (lower in r²SCAN than its usual form) and grey Sn.", "No lower state came from starting with parallel or opposed spins."]}, "run_times": {"relaxation_and_ground_state": ["The learned potential PET-OMat, first guess at the structure, which DFT may not use (44 atoms): 11 s on 4 vCPUs (AMD EPYC).", "r²SCAN single point, 12 runs: from 22 s (44 atoms, 32 k-points, light settings) to 79 s (88 atoms, 16 k-points, spin-polarised, light settings) on 16 vCPUs (AMD EPYC), summing to 10 min.", "r²SCAN relaxation (44 atoms, 48 k-points, 7 steps): 45 s on 16 vCPUs (AMD EPYC).", "r²SCAN single point with band energies (44 atoms, 48 k-points, bands at 63 k-points): 89 s on 16 vCPUs (AMD EPYC).", "r²SCAN single point with density of states (44 atoms, 24 k-points, 192-point k-mesh for the density of states): 54 s on 16 vCPUs (AMD EPYC).", "r²SCAN+SOC single point with density of states (44 atoms, 24 k-points, 192-point k-mesh for the density of states): 4.0 min on 16 vCPUs (AMD EPYC).", "Together these used 4.7 vCPU-hours."]}}